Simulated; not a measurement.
{"material": "amorphous Al₀.₈Si₀.₂O₁.₆ on 4H-SiC", "family": "amorphous insulators on GaN and silicon carbide", "design": {"channel": "4H-SiC", "host": "Al", "guest": "Si", "share": 0.2, "nitrogen": 0}, "what": "one periodic stack of amorphous Al₀.₈Si₀.₂O₁.₆ and 4H-SiC(0001), with two interfaces", "formula": "Al36C120H24O84Si129", "method": "Quenched from the melt with the learned potential PET-MAD, and partly relaxed in r²SCAN with the channel's inner planes held. The barriers use this stack's line-up, HSE06 edges for the channel, and dielectric-dependent PBE0 edges for the vibrating glass. The channel is two mirrored halves, whose backs are capped with hydrogen and face each other across a gap.", "check_against_measurements": {"summary": "Barriers for holes were compared with 18 photoemission values from three groups, mostly of simple oxides on GaN. A change of insulator within one group's values was 0.63 eV off, against 1.03 eV for predicting no change, but among the metal oxides alone it was hardly better than predicting no change. Barriers for electrons failed the same check (1.6 eV off, no better than no change), and oxynitrides, the interface's own dipole and the other properties are unchecked.", "properties": {"barrier for holes": {"bar": "missed, with an error in a change of 0.63 eV, where 0.5 was allowed and predicting no change gives 1.03", "least_change_taken_as_resolved": "0.65 eV"}}, "failed": {"barrier for electrons": "an error in a change of 1.63 eV, against a bar of 0.50 and 1.60 for predicting no change"}}, "known_limit": "Against 12 measured cases on GaN and SiC, ten of this method's conduction edges were within about 0.8 eV, as often high as low. MgO's was about 3 eV too low, and that of an oxide of Al and Ti 1.5 eV too high. So a change in the barrier for electrons between insulators was no better than predicting none.", "caveats": ["By our own rule, a cell is partly crystallised if its cations' strongest Bragg peak is over half a perfect crystal's. Glassy ones have 0.15 to 0.4 of it, and some lie between.", "The hybrid's gaps of these glasses can miss those of real films by about 2 eV either way. Silica's is 9.9 eV against a measured 8.9 (Afanas'ev and Stesmans, 2000), and MgO's barriers on GaN are 2.3 eV for holes and 0.1 for electrons, against a measured 1.2 and 2.8 (Supardan and colleagues, 2019)."], "against_photoemission": "This very pair wasn't compared. In the check's Al₂O₃ on 4H-SiC, the insulator's conduction edge over the channel's valence edge is 0.82 eV below one group's measured value, and the barrier for holes is 0.71 eV above one group's measured value. This design may miss by another amount.", "quench_ps": 13.8, "partly_crystallised": false, "strongest_bragg_peak_of_the_cations": 0.255, "barriers_ev": {"electrons": 1.563, "holes": 2.832}, "r2scan_gap_at_one_k_point_ev": 2.99, "largest_force_left_ev_angstrom": 0.143, "structure_from_learned_potential": {"lattice_angstrom": [[9.228, 5.328, 0.0], [-9.228, 5.328, 0.0], [0.0, 0.0, 46.117]], "sites_fractional": [["Si", 0.0045, 0.5071, 0.5961], ["Si", 0.1714, 0.8423, 0.5944], ["Si", 0.0028, 0.0043, 0.5945], ["Si", 0.1553, 0.329, 0.5948], ["Si", 0.3339, 0.6726, 0.5947], ["Si", 0.3302, 0.1726, 0.5918], ["Si", 0.497, 0.507, 0.5931], ["Si", 0.6653, 0.8374, 0.5943], ["Si", 0.4977, 0.0105, 0.5927], ["Si", 0.6657, 0.3408, 0.595], ["Si", 0.8385, 0.6767, 0.5943], ["Si", 0.825, 0.1689, 0.595], ["C", 0.1688, 0.6732, 0.5814], ["C", 0.332, 0.0068, 0.5793], ["C", 0.1646, 0.1708, 0.5795], ["C", 0.3265, 0.502, 0.5816], ["C", 0.4984, 0.8394, 0.5809], ["C", 0.4995, 0.3394, 0.5803], ["C", 0.6675, 0.6714, 0.5807], ["C", 0.8336, 0.0042, 0.5818], ["C", 0.6642, 0.1741, 0.58], ["C", 0.8354, 0.5055, 0.5824], ["C", 0.0039, 0.839, 0.5802], ["C", 0.9943, 0.336, 0.5814], ["Si", 0.167, 0.6677, 0.54], ["Si", 0.3328, 0.0008, 0.5389], ["Si", 0.166, 0.1673, 0.5391], ["Si", 0.3315, 0.5001, 0.5399], ["Si", 0.4995, 0.8341, 0.5397], ["Si", 0.5003, 0.3342, 0.5394], ["Si", 0.6672, 0.6676, 0.5397], ["Si", 0.8336, 0.0008, 0.5403], ["Si", 0.6665, 0.1683, 0.5394], ["Si", 0.8338, 0.5006, 0.5404], ["Si", 0.0008, 0.8343, 0.5396], ["Si", 0.9988, 0.3337, 0.5401], ["C", 0.1667, 0.5, 0.5261], ["C", 0.3333, 0.8333, 0.5261], ["C", 0.1667, 1.0, 0.5261], ["C", 0.3333, 0.3333, 0.5261], ["C", 0.5, 0.6667, 0.5261], ["C", 0.5, 0.1667, 0.5261], ["C", 0.6667, 0.5, 0.5261], ["C", 0.8333, 0.8333, 0.5261], ["C", 0.6667, 1.0, 0.5261], ["C", 0.8333, 0.3333, 0.5261], ["C", 0.0, 0.6667, 0.5261], ["C", 0.0, 0.1667, 0.5261], ["Si", 0.1667, 0.5, 0.485], ["Si", 0.3333, 0.8333, 0.485], ["Si", 0.1667, 1.0, 0.485], ["Si", 0.3333, 0.3333, 0.485], ["Si", 0.5, 0.6667, 0.485], ["Si", 0.5, 0.1667, 0.485], ["Si", 0.6667, 0.5, 0.485], ["Si", 0.8333, 0.8333, 0.485], ["Si", 0.6667, 1.0, 0.485], ["Si", 0.8333, 0.3333, 0.485], ["Si", 0.0, 0.6667, 0.485], ["Si", 0.0, 0.1667, 0.485], ["C", 0.1667, 0.6667, 0.4714], ["C", 0.3333, 0.0, 0.4714], ["C", 0.1667, 0.1667, 0.4714], ["C", 0.3333, 0.5, 0.4714], ["C", 0.5, 0.8333, 0.4714], ["C", 0.5, 0.3333, 0.4714], ["C", 0.6667, 0.6667, 0.4714], ["C", 0.8333, 0.0, 0.4714], ["C", 0.6667, 0.1667, 0.4714], ["C", 0.8333, 0.5, 0.4714], ["C", 0.0, 0.8333, 0.4714], ["C", 0.0, 0.3333, 0.4714], ["Si", 0.1667, 0.6667, 0.4304], ["Si", 0.3333, 0.0, 0.4304], ["Si", 0.1667, 0.1667, 0.4304], ["Si", 0.3333, 0.5, 0.4304], ["Si", 0.5, 0.8333, 0.4304], ["Si", 0.5, 0.3333, 0.4304], ["Si", 0.6667, 0.6667, 0.4304], ["Si", 0.8333, 0.0, 0.4304], ["Si", 0.6667, 0.1667, 0.4304], ["Si", 0.8333, 0.5, 0.4304], ["Si", 0.0, 0.8333, 0.4304], ["Si", 0.0, 0.3333, 0.4304], ["C", 1.0, 0.5, 0.4169], ["C", 0.1667, 0.8333, 0.4169], ["C", 0.0, 0.0, 0.4169], ["C", 0.1667, 0.3333, 0.4169], ["C", 0.3333, 0.6667, 0.4169], ["C", 0.3333, 0.1667, 0.4169], ["C", 0.5, 0.5, 0.4169], ["C", 0.6667, 0.8333, 0.4169], ["C", 0.5, 1.0, 0.4169], ["C", 0.6667, 0.3333, 0.4169], ["C", 0.8333, 0.6667, 0.4169], ["C", 0.8333, 0.1667, 0.4169], ["Si", 1.0, 0.5, 0.3758], ["Si", 0.1667, 0.8333, 0.3758], ["Si", 0.0, 0.0, 0.3758], ["Si", 0.1667, 0.3333, 0.3758], ["Si", 0.3333, 0.6667, 0.3758], ["Si", 0.3333, 0.1667, 0.3758], ["Si", 0.5, 0.5, 0.3758], ["Si", 0.6667, 0.8333, 0.3758], ["Si", 0.5, 1.0, 0.3758], ["Si", 0.6667, 0.3333, 0.3758], ["Si", 0.8333, 0.6667, 0.3758], ["Si", 0.8333, 0.1667, 0.3758], ["C", 0.1667, 0.6667, 0.3622], ["C", 0.3333, 0.0, 0.3622], ["C", 0.1667, 0.1667, 0.3622], ["C", 0.3333, 0.5, 0.3622], ["C", 0.5, 0.8333, 0.3622], ["C", 0.5, 0.3333, 0.3622], ["C", 0.6667, 0.6667, 0.3622], ["C", 0.8333, 0.0, 0.3622], ["C", 0.6667, 0.1667, 0.3622], ["C", 0.8333, 0.5, 0.3622], ["C", 0.0, 0.8333, 0.3622], ["C", 0.0, 0.3333, 0.3622], ["H", 0.1667, 0.6667, 0.339], ["H", 0.3333, 0.0, 0.339], ["H", 0.1667, 0.1667, 0.339], ["H", 0.3333, 0.5, 0.339], ["H", 0.5, 0.8333, 0.339], ["H", 0.5, 0.3333, 0.339], ["H", 0.6667, 0.6667, 0.339], ["H", 0.8333, 0.0, 0.339], ["H", 0.6667, 0.1667, 0.339], ["H", 0.8333, 0.5, 0.339], ["H", 0.0, 0.8333, 0.339], ["H", 0.0, 0.3333, 0.339], ["Si", 0.005, 0.503, 0.9992], ["Si", 0.1629, 0.8364, 0.9988], ["Si", 0.0, 0.003, 0.9991], ["Si", 0.1741, 0.339, 0.9967], ["Si", 0.334, 0.6705, 0.002], ["Si", 0.3339, 0.1709, 0.9997], ["Si", 0.5033, 0.5001, 0.0003], ["Si", 0.6675, 0.834, 0.9998], ["Si", 0.501, 0.0027, 0.0022], ["Si", 0.6654, 0.3332, 0.0021], ["Si", 0.8323, 0.6639, 0.9997], ["Si", 0.8315, 0.1691, 0.9977], ["C", 0.1667, 0.6709, 0.0137], ["C", 0.3317, 0.0015, 0.0127], ["C", 0.1677, 0.1713, 0.0128], ["C", 0.336, 0.5028, 0.013], ["C", 0.501, 0.8356, 0.0146], ["C", 0.5001, 0.3338, 0.0148], ["C", 0.6685, 0.6675, 0.0133], ["C", 0.8331, 0.0032, 0.0124], ["C", 0.6675, 0.1683, 0.0145], ["C", 0.8361, 0.4994, 0.0135], ["C", 0.9972, 0.8335, 0.0133], ["C", 0.0038, 0.3347, 0.011], ["Si", 0.1662, 0.6676, 0.0547], ["Si", 0.3324, 0.0001, 0.0544], ["Si", 0.1667, 0.1681, 0.054], ["Si", 0.3334, 0.4997, 0.0544], ["Si", 0.5003, 0.8336, 0.0552], ["Si", 0.4997, 0.3332, 0.0551], ["Si", 0.6673, 0.667, 0.0544], ["Si", 0.8335, 0.0009, 0.0539], ["Si", 0.6672, 0.167, 0.0551], ["Si", 0.8343, 0.5, 0.0546], ["Si", 0.9993, 0.8332, 0.0543], ["Si", 0.001, 0.3331, 0.0535], ["C", 0.1667, 0.5, 0.0681], ["C", 0.3333, 0.8333, 0.0681], ["C", 0.1667, 1.0, 0.0681], ["C", 0.3333, 0.3333, 0.0681], ["C", 0.5, 0.6667, 0.0681], ["C", 0.5, 0.1667, 0.0681], ["C", 0.6667, 0.5, 0.0681], ["C", 0.8333, 0.8333, 0.0681], ["C", 0.6667, 1.0, 0.0681], ["C", 0.8333, 0.3333, 0.0681], ["C", 0.0, 0.6667, 0.0681], ["C", 0.0, 0.1667, 0.0681], ["Si", 0.1667, 0.5, 0.1092], ["Si", 0.3333, 0.8333, 0.1092], ["Si", 0.1667, 1.0, 0.1092], ["Si", 0.3333, 0.3333, 0.1092], ["Si", 0.5, 0.6667, 0.1092], ["Si", 0.5, 0.1667, 0.1092], ["Si", 0.6667, 0.5, 0.1092], ["Si", 0.8333, 0.8333, 0.1092], ["Si", 0.6667, 1.0, 0.1092], ["Si", 0.8333, 0.3333, 0.1092], ["Si", 0.0, 0.6667, 0.1092], ["Si", 0.0, 0.1667, 0.1092], ["C", 0.1667, 0.6667, 0.1229], ["C", 0.3333, 0.0, 0.1229], ["C", 0.1667, 0.1667, 0.1229], ["C", 0.3333, 0.5, 0.1229], ["C", 0.5, 0.8333, 0.1229], ["C", 0.5, 0.3333, 0.1229], ["C", 0.6667, 0.6667, 0.1229], ["C", 0.8333, 0.0, 0.1229], ["C", 0.6667, 0.1667, 0.1229], ["C", 0.8333, 0.5, 0.1229], ["C", 0.0, 0.8333, 0.1229], ["C", 0.0, 0.3333, 0.1229], ["Si", 0.1667, 0.6667, 0.1638], ["Si", 0.3333, 0.0, 0.1638], ["Si", 0.1667, 0.1667, 0.1638], ["Si", 0.3333, 0.5, 0.1638], ["Si", 0.5, 0.8333, 0.1638], ["Si", 0.5, 0.3333, 0.1638], ["Si", 0.6667, 0.6667, 0.1638], ["Si", 0.8333, 0.0, 0.1638], ["Si", 0.6667, 0.1667, 0.1638], ["Si", 0.8333, 0.5, 0.1638], ["Si", 0.0, 0.8333, 0.1638], ["Si", 0.0, 0.3333, 0.1638], ["C", 1.0, 0.5, 0.1773], ["C", 0.1667, 0.8333, 0.1773], ["C", 0.0, 0.0, 0.1773], ["C", 0.1667, 0.3333, 0.1773], ["C", 0.3333, 0.6667, 0.1773], ["C", 0.3333, 0.1667, 0.1773], ["C", 0.5, 0.5, 0.1773], ["C", 0.6667, 0.8333, 0.1773], ["C", 0.5, 1.0, 0.1773], ["C", 0.6667, 0.3333, 0.1773], ["C", 0.8333, 0.6667, 0.1773], ["C", 0.8333, 0.1667, 0.1773], ["Si", 1.0, 0.5, 0.2184], ["Si", 0.1667, 0.8333, 0.2184], ["Si", 0.0, 0.0, 0.2184], ["Si", 0.1667, 0.3333, 0.2184], ["Si", 0.3333, 0.6667, 0.2184], ["Si", 0.3333, 0.1667, 0.2184], ["Si", 0.5, 0.5, 0.2184], ["Si", 0.6667, 0.8333, 0.2184], ["Si", 0.5, 1.0, 0.2184], ["Si", 0.6667, 0.3333, 0.2184], ["Si", 0.8333, 0.6667, 0.2184], ["Si", 0.8333, 0.1667, 0.2184], ["C", 0.1667, 0.6667, 0.2321], ["C", 0.3333, 0.0, 0.2321], ["C", 0.1667, 0.1667, 0.2321], ["C", 0.3333, 0.5, 0.2321], ["C", 0.5, 0.8333, 0.2321], ["C", 0.5, 0.3333, 0.2321], ["C", 0.6667, 0.6667, 0.2321], ["C", 0.8333, 0.0, 0.2321], ["C", 0.6667, 0.1667, 0.2321], ["C", 0.8333, 0.5, 0.2321], ["C", 0.0, 0.8333, 0.2321], ["C", 0.0, 0.3333, 0.2321], ["H", 0.1667, 0.6667, 0.2553], ["H", 0.3333, 0.0, 0.2553], ["H", 0.1667, 0.1667, 0.2553], ["H", 0.3333, 0.5, 0.2553], ["H", 0.5, 0.8333, 0.2553], ["H", 0.5, 0.3333, 0.2553], ["H", 0.6667, 0.6667, 0.2553], ["H", 0.8333, 0.0, 0.2553], ["H", 0.6667, 0.1667, 0.2553], ["H", 0.8333, 0.5, 0.2553], ["H", 0.0, 0.8333, 0.2553], ["H", 0.0, 0.3333, 0.2553], ["O", 0.6491, 0.6148, 0.7202], ["O", 0.6218, 0.2727, 0.8197], ["O", 0.2096, 0.0784, 0.7279], ["O", 0.3371, 0.6853, 0.9658], ["Al", 0.2015, 0.058, 0.8819], ["O", 0.6442, 0.345, 0.6311], ["O", 0.2314, 0.856, 0.8433], ["O", 0.6591, 0.8675, 0.7893], ["O", 0.8621, 0.5797, 0.6765], ["O", 0.8214, 0.495, 0.9215], ["O", 0.2748, 0.9427, 0.8954], ["Si", 0.6484, 0.2194, 0.7197], ["Al", 0.3894, 0.4116, 0.7766], ["O", 0.5106, 0.4801, 0.9652], ["Al", 0.2492, 0.7111, 0.7218], ["O", 0.5273, 0.923, 0.6695], ["Al", 0.6544, 0.172, 0.9479], ["Si", 0.0442, 0.2487, 0.7683], ["O", 0.1765, 0.1507, 0.8442], ["Al", 0.6643, 0.4745, 0.944], ["O", 0.4764, 0.6034, 0.7839], ["Al", 0.6482, 0.0978, 0.6533], ["O", 0.7221, 0.5967, 0.8131], ["O", 0.9227, 0.0958, 0.7821], ["Al", 0.1958, 0.5529, 0.9409], ["O", 0.7498, 0.9184, 0.7171], ["O", 0.5124, 0.4101, 0.9171], ["O", 0.2472, 0.7338, 0.6799], ["O", 0.5898, 0.1639, 0.9141], ["O", 0.0316, 0.2037, 0.7324], ["O", 0.9208, 0.1705, 0.6779], ["O", 0.4845, 0.4977, 0.6283], ["O", 0.0283, 0.0091, 0.6291], ["O", 0.7771, 0.3143, 0.865], ["O", 0.6456, 0.8263, 0.9649], ["O", 0.9849, 0.8037, 0.9203], ["O", 0.7636, 0.1778, 0.7301], ["Al", 0.9872, 0.6506, 0.9398], ["Al", 0.3998, 0.8648, 0.8415], ["O", 0.1354, 0.6517, 0.9178], ["O", 0.0194, 0.8533, 0.81], ["Al", 0.3484, 0.9027, 0.6567], ["O", 0.7997, 0.7148, 0.7649], ["O", 0.7066, 0.3967, 0.7196], ["Al", 0.0101, 0.5234, 0.7648], ["O", 0.2024, 0.1328, 0.9167], ["O", 0.7367, 0.5849, 0.8779], ["O", 0.491, 0.0284, 0.6282], ["Al", 0.5011, 0.8389, 0.9516], ["Si", 0.6862, 0.7652, 0.7027], ["O", 0.1232, 0.2981, 0.6296], ["O", 0.2058, 0.3687, 0.9603], ["O", 0.6592, 0.2219, 0.6817], ["O", 0.8224, 0.632, 0.9642], ["Si", 0.3503, 0.2775, 0.8448], ["Al", 0.0182, 0.9775, 0.8343], ["Al", 0.7189, 0.5309, 0.7468], ["Al", 0.4824, 0.3452, 0.6418], ["Al", 0.8278, 0.4773, 0.8831], ["Al", 0.611, 0.4077, 0.8035], ["Al", 0.8605, 0.1083, 0.7134], ["O", 0.0144, 0.3736, 0.7773], ["O", 0.4186, 0.3383, 0.8125], ["O", 0.7484, 0.1256, 0.8192], ["Al", 0.169, 0.5799, 0.6568], ["O", 0.2074, 0.2875, 0.7746], ["O", 0.0075, 0.0063, 0.9644], ["O", 0.808, 0.1762, 0.9629], ["Al", 0.1816, 0.9416, 0.7025], ["O", 0.3306, 0.1777, 0.9644], ["O", 0.3898, 0.8142, 0.806], ["O", 0.5144, 0.0031, 0.9658], ["O", 0.7931, 0.1622, 0.6294], ["Al", 0.669, 0.7012, 0.7904], ["Al", 0.3254, 0.03, 0.7499], ["Al", 0.5487, 0.5218, 0.8855], ["O", 0.7784, 0.7768, 0.6746], ["O", 0.0848, 0.5667, 0.7309], ["Al", 0.9105, 0.749, 0.8851], ["O", 0.9914, 0.6437, 0.8726], ["Si", 0.4236, 0.6966, 0.8966], ["O", 0.1994, 0.8675, 0.6299], ["O", 0.144, 0.8378, 0.963], ["O", 0.8619, 0.7007, 0.6291], ["O", 0.3296, 0.1835, 0.6284], ["Al", 0.4819, 0.4993, 0.7014], ["O", 0.516, 0.6732, 0.6866], ["O", 0.0754, 0.6764, 0.7888], ["O", 0.0444, 0.8689, 0.6757], ["O", 0.3488, 0.3968, 0.7253], ["O", 0.5618, 0.6904, 0.8858], ["O", 0.3152, 0.5493, 0.9145], ["Si", 0.0815, 0.2705, 0.6642], ["O", 0.0311, 0.5227, 0.631], ["Al", 0.1997, 0.2293, 0.7177], ["O", 0.6548, 0.3239, 0.9657], ["Al", 0.4589, 0.7629, 0.7775], ["O", 0.2348, 0.8655, 0.7289], ["Al", 0.709, 0.4133, 0.6802], ["O", 0.3105, 0.0286, 0.6745], ["O", 0.2976, 0.0031, 0.7857], ["Al", 0.1112, 0.9693, 0.9407], ["Si", 0.7927, 0.0156, 0.8054], ["O", 0.1605, 0.4361, 0.6759], ["O", 0.5563, 0.4182, 0.7671], ["O", 0.4017, 0.4222, 0.8627], ["O", 0.833, 0.5014, 0.7712], ["Al", 0.5116, 0.7623, 0.6541], ["Al", 0.1911, 0.8477, 0.8055], ["O", 0.3914, 0.1778, 0.8671], ["Al", 0.1755, 0.0375, 0.6508], ["O", 0.1737, 0.1928, 0.6777], ["Al", 0.9042, 0.6789, 0.7924], ["O", 0.648, 0.8265, 0.629], ["O", 0.0186, 0.9222, 0.8704], ["Si", 0.6801, 0.1956, 0.8406], ["O", 0.4938, 0.1326, 0.7337], ["O", 0.337, 0.728, 0.8698], ["O", 0.5406, 0.0411, 0.8562], ["O", 0.3405, 0.679, 0.6324], ["O", 0.4757, 0.8429, 0.9154], ["O", 0.3993, 0.7458, 0.7427], ["Al", 0.4616, 0.0792, 0.8884], ["O", 0.5325, 0.4013, 0.6776], ["Al", 0.3399, 0.3161, 0.9405], ["Al", 0.1821, 0.7521, 0.8825], ["Si", 0.892, 0.731, 0.6633], ["O", 0.8468, 0.9526, 0.8306], ["O", 0.0313, 0.5246, 0.9635]]}, "structure_after_r2scan": {"lattice_angstrom": [[9.228, 5.328, 0.0], [-9.228, 5.328, 0.0], [0.0, 0.0, 46.117]], "sites_fractional": [["Si", 0.0065, 0.501, 0.5962], ["Si", 0.172, 0.836, 0.5941], ["Si", 0.0056, 0.9986, 0.5951], ["Si", 0.157, 0.3225, 0.5948], ["Si", 0.3355, 0.6672, 0.5943], ["Si", 0.3317, 0.1664, 0.592], ["Si", 0.4984, 0.5023, 0.5934], ["Si", 0.668, 0.8321, 0.5943], ["Si", 0.4992, 0.0037, 0.5927], ["Si", 0.6678, 0.3358, 0.5953], ["Si", 0.8402, 0.6707, 0.5945], ["Si", 0.8273, 0.1633, 0.5953], ["C", 0.17, 0.6681, 0.5813], ["C", 0.3337, 0.0017, 0.5793], ["C", 0.1665, 0.1657, 0.5796], ["C", 0.328, 0.4969, 0.5816], ["C", 0.5007, 0.8345, 0.5808], ["C", 0.501, 0.335, 0.5806], ["C", 0.6691, 0.6663, 0.5808], ["C", 0.8361, 0.9997, 0.5821], ["C", 0.6658, 0.1694, 0.5804], ["C", 0.8371, 0.5005, 0.5825], ["C", 0.0042, 0.8336, 0.5802], ["C", 0.9962, 0.3308, 0.5815], ["Si", 0.1671, 0.6668, 0.54], ["Si", 0.333, 0.0001, 0.539], ["Si", 0.1661, 0.1663, 0.5393], ["Si", 0.3316, 0.4991, 0.54], ["Si", 0.4998, 0.8333, 0.5397], ["Si", 0.5004, 0.3335, 0.5395], ["Si", 0.6675, 0.6667, 0.5398], ["Si", 0.8343, 0.0, 0.5404], ["Si", 0.6667, 0.1677, 0.5396], ["Si", 0.8341, 0.4996, 0.5405], ["Si", 0.0009, 0.8335, 0.5397], ["Si", 0.9989, 0.3327, 0.5402], ["C", 0.1667, 0.5, 0.5261], ["C", 0.3333, 0.8333, 0.5261], ["C", 0.1667, 1.0, 0.5261], ["C", 0.3333, 0.3333, 0.5261], ["C", 0.5, 0.6667, 0.5261], ["C", 0.5, 0.1667, 0.5261], ["C", 0.6667, 0.5, 0.5261], ["C", 0.8333, 0.8333, 0.5261], ["C", 0.6667, 1.0, 0.5261], ["C", 0.8333, 0.3333, 0.5261], ["C", 0.0, 0.6667, 0.5261], ["C", 0.0, 0.1667, 0.5261], ["Si", 0.1667, 0.5, 0.485], ["Si", 0.3333, 0.8333, 0.485], ["Si", 0.1667, 1.0, 0.485], ["Si", 0.3333, 0.3333, 0.485], ["Si", 0.5, 0.6667, 0.485], ["Si", 0.5, 0.1667, 0.485], ["Si", 0.6667, 0.5, 0.485], ["Si", 0.8333, 0.8333, 0.485], ["Si", 0.6667, 1.0, 0.485], ["Si", 0.8333, 0.3333, 0.485], ["Si", 0.0, 0.6667, 0.485], ["Si", 0.0, 0.1667, 0.485], ["C", 0.1667, 0.6667, 0.4714], ["C", 0.3333, 0.0, 0.4714], ["C", 0.1667, 0.1667, 0.4714], ["C", 0.3333, 0.5, 0.4714], ["C", 0.5, 0.8333, 0.4714], ["C", 0.5, 0.3333, 0.4714], ["C", 0.6667, 0.6667, 0.4714], ["C", 0.8333, 0.0, 0.4714], ["C", 0.6667, 0.1667, 0.4714], ["C", 0.8333, 0.5, 0.4714], ["C", 0.0, 0.8333, 0.4714], ["C", 0.0, 0.3333, 0.4714], ["Si", 0.1667, 0.6667, 0.4304], ["Si", 0.3333, 0.0, 0.4304], ["Si", 0.1667, 0.1667, 0.4304], ["Si", 0.3333, 0.5, 0.4304], ["Si", 0.5, 0.8333, 0.4304], ["Si", 0.5, 0.3333, 0.4304], ["Si", 0.6667, 0.6667, 0.4304], ["Si", 0.8333, 0.0, 0.4304], ["Si", 0.6667, 0.1667, 0.4304], ["Si", 0.8333, 0.5, 0.4304], ["Si", 0.0, 0.8333, 0.4304], ["Si", 0.0, 0.3333, 0.4304], ["C", 1.0, 0.5, 0.4169], ["C", 0.1667, 0.8333, 0.4169], ["C", 0.0, 0.0, 0.4169], ["C", 0.1667, 0.3333, 0.4169], ["C", 0.3333, 0.6667, 0.4169], ["C", 0.3333, 0.1667, 0.4169], ["C", 0.5, 0.5, 0.4169], ["C", 0.6667, 0.8333, 0.4169], ["C", 0.5, 1.0, 0.4169], ["C", 0.6667, 0.3333, 0.4169], ["C", 0.8333, 0.6667, 0.4169], ["C", 0.8333, 0.1667, 0.4169], ["Si", 1.0, 0.5, 0.3758], ["Si", 0.1667, 0.8333, 0.3758], ["Si", 0.0, 0.0, 0.3758], ["Si", 0.1667, 0.3333, 0.3758], ["Si", 0.3333, 0.6667, 0.3758], ["Si", 0.3333, 0.1667, 0.3758], ["Si", 0.5, 0.5, 0.3758], ["Si", 0.6667, 0.8333, 0.3758], ["Si", 0.5, 1.0, 0.3758], ["Si", 0.6667, 0.3333, 0.3758], ["Si", 0.8333, 0.6667, 0.3758], ["Si", 0.8333, 0.1667, 0.3758], ["C", 0.1667, 0.6667, 0.3622], ["C", 0.3333, 0.0, 0.3622], ["C", 0.1667, 0.1667, 0.3622], ["C", 0.3333, 0.5, 0.3622], ["C", 0.5, 0.8333, 0.3622], ["C", 0.5, 0.3333, 0.3622], ["C", 0.6667, 0.6667, 0.3622], ["C", 0.8333, 0.0, 0.3622], ["C", 0.6667, 0.1667, 0.3622], ["C", 0.8333, 0.5, 0.3622], ["C", 0.0, 0.8333, 0.3622], ["C", 0.0, 0.3333, 0.3622], ["H", 0.1667, 0.6667, 0.339], ["H", 0.3333, 0.0, 0.339], ["H", 0.1667, 0.1667, 0.339], ["H", 0.3333, 0.5, 0.339], ["H", 0.5, 0.8333, 0.339], ["H", 0.5, 0.3333, 0.339], ["H", 0.6667, 0.6667, 0.339], ["H", 0.8333, 0.0, 0.339], ["H", 0.6667, 0.1667, 0.339], ["H", 0.8333, 0.5, 0.339], ["H", 0.0, 0.8333, 0.339], ["H", 0.0, 0.3333, 0.339], ["Si", 0.0027, 0.499, 0.0004], ["Si", 0.1589, 0.8309, 0.9977], ["Si", 0.9968, 0.9967, 0.9984], ["Si", 0.1696, 0.3365, 0.9987], ["Si", 0.3328, 0.6682, 0.0025], ["Si", 0.3321, 0.1756, 0.9975], ["Si", 0.5048, 0.5022, 0.0014], ["Si", 0.6672, 0.8325, 0.0001], ["Si", 0.498, 0.9988, 0.0016], ["Si", 0.6619, 0.3282, 0.0023], ["Si", 0.8307, 0.6588, 0.9994], ["Si", 0.8295, 0.1661, 0.9982], ["C", 0.1657, 0.6687, 0.0138], ["C", 0.3292, 0.0015, 0.0107], ["C", 0.1637, 0.1671, 0.0124], ["C", 0.3351, 0.5012, 0.0138], ["C", 0.4995, 0.8334, 0.0147], ["C", 0.499, 0.3334, 0.0147], ["C", 0.6699, 0.6677, 0.0138], ["C", 0.8329, 0.0012, 0.0125], ["C", 0.6642, 0.1641, 0.0145], ["C", 0.8333, 0.495, 0.0137], ["C", 0.9957, 0.8293, 0.013], ["C", 0.0004, 0.3315, 0.0123], ["Si", 0.1662, 0.6676, 0.0546], ["Si", 0.3318, 0.0004, 0.0535], ["Si", 0.1659, 0.1669, 0.0537], ["Si", 0.3335, 0.4997, 0.0547], ["Si", 0.5001, 0.8334, 0.0551], ["Si", 0.4992, 0.3328, 0.0549], ["Si", 0.668, 0.6672, 0.0546], ["Si", 0.8336, 0.0006, 0.0538], ["Si", 0.6664, 0.1661, 0.055], ["Si", 0.8336, 0.4992, 0.0547], ["Si", 0.9989, 0.8323, 0.054], ["Si", 0.0, 0.3322, 0.054], ["C", 0.1667, 0.5, 0.0681], ["C", 0.3333, 0.8333, 0.0681], ["C", 0.1667, 1.0, 0.0681], ["C", 0.3333, 0.3333, 0.0681], ["C", 0.5, 0.6667, 0.0681], ["C", 0.5, 0.1667, 0.0681], ["C", 0.6667, 0.5, 0.0681], ["C", 0.8333, 0.8333, 0.0681], ["C", 0.6667, 1.0, 0.0681], ["C", 0.8333, 0.3333, 0.0681], ["C", 0.0, 0.6667, 0.0681], ["C", 0.0, 0.1667, 0.0681], ["Si", 0.1667, 0.5, 0.1092], ["Si", 0.3333, 0.8333, 0.1092], ["Si", 0.1667, 1.0, 0.1092], ["Si", 0.3333, 0.3333, 0.1092], ["Si", 0.5, 0.6667, 0.1092], ["Si", 0.5, 0.1667, 0.1092], ["Si", 0.6667, 0.5, 0.1092], ["Si", 0.8333, 0.8333, 0.1092], ["Si", 0.6667, 1.0, 0.1092], ["Si", 0.8333, 0.3333, 0.1092], ["Si", 0.0, 0.6667, 0.1092], ["Si", 0.0, 0.1667, 0.1092], ["C", 0.1667, 0.6667, 0.1229], ["C", 0.3333, 0.0, 0.1229], ["C", 0.1667, 0.1667, 0.1229], ["C", 0.3333, 0.5, 0.1229], ["C", 0.5, 0.8333, 0.1229], ["C", 0.5, 0.3333, 0.1229], ["C", 0.6667, 0.6667, 0.1229], ["C", 0.8333, 0.0, 0.1229], ["C", 0.6667, 0.1667, 0.1229], ["C", 0.8333, 0.5, 0.1229], ["C", 0.0, 0.8333, 0.1229], ["C", 0.0, 0.3333, 0.1229], ["Si", 0.1667, 0.6667, 0.1638], ["Si", 0.3333, 0.0, 0.1638], ["Si", 0.1667, 0.1667, 0.1638], ["Si", 0.3333, 0.5, 0.1638], ["Si", 0.5, 0.8333, 0.1638], ["Si", 0.5, 0.3333, 0.1638], ["Si", 0.6667, 0.6667, 0.1638], ["Si", 0.8333, 0.0, 0.1638], ["Si", 0.6667, 0.1667, 0.1638], ["Si", 0.8333, 0.5, 0.1638], ["Si", 0.0, 0.8333, 0.1638], ["Si", 0.0, 0.3333, 0.1638], ["C", 1.0, 0.5, 0.1773], ["C", 0.1667, 0.8333, 0.1773], ["C", 0.0, 0.0, 0.1773], ["C", 0.1667, 0.3333, 0.1773], ["C", 0.3333, 0.6667, 0.1773], ["C", 0.3333, 0.1667, 0.1773], ["C", 0.5, 0.5, 0.1773], ["C", 0.6667, 0.8333, 0.1773], ["C", 0.5, 1.0, 0.1773], ["C", 0.6667, 0.3333, 0.1773], ["C", 0.8333, 0.6667, 0.1773], ["C", 0.8333, 0.1667, 0.1773], ["Si", 1.0, 0.5, 0.2184], ["Si", 0.1667, 0.8333, 0.2184], ["Si", 0.0, 0.0, 0.2184], ["Si", 0.1667, 0.3333, 0.2184], ["Si", 0.3333, 0.6667, 0.2184], ["Si", 0.3333, 0.1667, 0.2184], ["Si", 0.5, 0.5, 0.2184], ["Si", 0.6667, 0.8333, 0.2184], ["Si", 0.5, 1.0, 0.2184], ["Si", 0.6667, 0.3333, 0.2184], ["Si", 0.8333, 0.6667, 0.2184], ["Si", 0.8333, 0.1667, 0.2184], ["C", 0.1667, 0.6667, 0.2321], ["C", 0.3333, 0.0, 0.2321], ["C", 0.1667, 0.1667, 0.2321], ["C", 0.3333, 0.5, 0.2321], ["C", 0.5, 0.8333, 0.2321], ["C", 0.5, 0.3333, 0.2321], ["C", 0.6667, 0.6667, 0.2321], ["C", 0.8333, 0.0, 0.2321], ["C", 0.6667, 0.1667, 0.2321], ["C", 0.8333, 0.5, 0.2321], ["C", 0.0, 0.8333, 0.2321], ["C", 0.0, 0.3333, 0.2321], ["H", 0.1667, 0.6667, 0.2553], ["H", 0.3333, 0.0, 0.2553], ["H", 0.1667, 0.1667, 0.2553], ["H", 0.3333, 0.5, 0.2553], ["H", 0.5, 0.8333, 0.2553], ["H", 0.5, 0.3333, 0.2553], ["H", 0.6667, 0.6667, 0.2553], ["H", 0.8333, 0.0, 0.2553], ["H", 0.6667, 0.1667, 0.2553], ["H", 0.8333, 0.5, 0.2553], ["H", 0.0, 0.8333, 0.2553], ["H", 0.0, 0.3333, 0.2553], ["O", 0.6481, 0.5909, 0.7215], ["O", 0.644, 0.2185, 0.816], ["O", 0.2202, 0.0444, 0.728], ["O", 0.3368, 0.6801, 0.9661], ["Al", 0.1879, 0.9935, 0.8793], ["O", 0.6462, 0.3391, 0.6316], ["O", 0.2264, 0.7903, 0.842], ["O", 0.6652, 0.8426, 0.7834], ["O", 0.8602, 0.5544, 0.6759], ["O", 0.8171, 0.458, 0.9222], ["O", 0.2728, 0.8886, 0.8926], ["Si", 0.6558, 0.1955, 0.7184], ["Al", 0.4082, 0.3803, 0.7808], ["O", 0.5196, 0.498, 0.966], ["Al", 0.2558, 0.6741, 0.7215], ["O", 0.5291, 0.8991, 0.6693], ["Al", 0.653, 0.164, 0.9474], ["Si", 0.0593, 0.2106, 0.77], ["O", 0.1736, 0.0955, 0.8406], ["Al", 0.6705, 0.4651, 0.9441], ["O", 0.5019, 0.573, 0.7882], ["Al", 0.6486, 0.0723, 0.6529], ["O", 0.7437, 0.5474, 0.8129], ["O", 0.9505, 0.0592, 0.7874], ["Al", 0.196, 0.5307, 0.9438], ["O", 0.7545, 0.8967, 0.7174], ["O", 0.5203, 0.4038, 0.9189], ["O", 0.249, 0.7115, 0.6798], ["O", 0.5829, 0.1323, 0.9134], ["O", 0.0394, 0.1599, 0.7345], ["O", 0.9345, 0.1528, 0.6786], ["O", 0.4857, 0.4925, 0.6288], ["O", 0.0352, 0.9982, 0.6295], ["O", 0.7705, 0.2608, 0.8658], ["O", 0.6468, 0.824, 0.9654], ["O", 0.9631, 0.7522, 0.9175], ["O", 0.7798, 0.1651, 0.7288], ["Al", 0.9849, 0.6188, 0.9389], ["Al", 0.399, 0.809, 0.8421], ["O", 0.1357, 0.6136, 0.9178], ["O", 0.0381, 0.8067, 0.8055], ["Al", 0.3519, 0.8789, 0.6559], ["O", 0.8088, 0.6771, 0.7658], ["O", 0.7022, 0.3696, 0.7179], ["Al", 0.0144, 0.4743, 0.762], ["O", 0.1579, 0.0523, 0.9116], ["O", 0.7283, 0.5279, 0.8755], ["O", 0.4931, 0.0125, 0.6284], ["Al", 0.5011, 0.8301, 0.9513], ["Si", 0.6863, 0.741, 0.7036], ["O", 0.1247, 0.284, 0.6293], ["O", 0.1991, 0.3739, 0.9626], ["O", 0.6612, 0.1968, 0.6807], ["O", 0.8198, 0.6177, 0.9641], ["Si", 0.3462, 0.2258, 0.8446], ["Al", 0.018, 0.9204, 0.8287], ["Al", 0.7204, 0.4987, 0.7465], ["Al", 0.482, 0.3371, 0.6415], ["Al", 0.8193, 0.4234, 0.8838], ["Al", 0.6287, 0.3599, 0.8028], ["Al", 0.8711, 0.0865, 0.7137], ["O", 0.0104, 0.324, 0.7768], ["O", 0.4367, 0.2946, 0.8143], ["O", 0.7651, 0.0628, 0.8255], ["Al", 0.1715, 0.5596, 0.6565], ["O", 0.2246, 0.2636, 0.7777], ["O", 0.9952, 0.9833, 0.9638], ["O", 0.807, 0.1735, 0.9634], ["Al", 0.1882, 0.9057, 0.7023], ["O", 0.3337, 0.2109, 0.9632], ["O", 0.3954, 0.7624, 0.8065], ["O", 0.5131, 0.9944, 0.9652], ["O", 0.7962, 0.1518, 0.6299], ["Al", 0.7003, 0.6802, 0.795], ["Al", 0.3365, 0.9937, 0.7495], ["Al", 0.5453, 0.4776, 0.8834], ["O", 0.7781, 0.7519, 0.6754], ["O", 0.0935, 0.5234, 0.7287], ["Al", 0.9016, 0.6931, 0.8815], ["O", 0.9851, 0.5862, 0.8728], ["Si", 0.4309, 0.6588, 0.8981], ["O", 0.2014, 0.8577, 0.6296], ["O", 0.1291, 0.8157, 0.9618], ["O", 0.8651, 0.6888, 0.6292], ["O", 0.3333, 0.1723, 0.6286], ["Al", 0.481, 0.476, 0.7024], ["O", 0.5174, 0.6509, 0.6869], ["O", 0.0862, 0.6226, 0.787], ["O", 0.0461, 0.8434, 0.6763], ["O", 0.3494, 0.3633, 0.7253], ["O", 0.5622, 0.648, 0.8847], ["O", 0.3317, 0.5169, 0.9199], ["Si", 0.0928, 0.2523, 0.6642], ["O", 0.0354, 0.5112, 0.631], ["Al", 0.2078, 0.1937, 0.7173], ["O", 0.6455, 0.3112, 0.966], ["Al", 0.4705, 0.7204, 0.7772], ["O", 0.2421, 0.8289, 0.7287], ["Al", 0.7053, 0.3867, 0.6779], ["O", 0.3138, 0.0024, 0.6745], ["O", 0.3152, 0.9555, 0.7851], ["Al", 0.0704, 0.9222, 0.9378], ["Si", 0.7949, 0.9649, 0.8034], ["O", 0.1749, 0.4199, 0.6752], ["O", 0.5638, 0.3773, 0.7677], ["O", 0.389, 0.3675, 0.8635], ["O", 0.8411, 0.4609, 0.7676], ["Al", 0.5157, 0.7391, 0.6538], ["Al", 0.2059, 0.7942, 0.8032], ["O", 0.3848, 0.126, 0.8665], ["Al", 0.1809, 0.0142, 0.6505], ["O", 0.183, 0.172, 0.6774], ["Al", 0.9172, 0.63, 0.79], ["O", 0.6532, 0.8179, 0.629], ["O", 0.0081, 0.8596, 0.8645], ["Si", 0.6838, 0.1412, 0.8408], ["O", 0.5043, 0.0977, 0.7332], ["O", 0.3346, 0.6727, 0.8712], ["O", 0.537, 0.9908, 0.856], ["O", 0.3435, 0.671, 0.6321], ["O", 0.4826, 0.8099, 0.9148], ["O", 0.4015, 0.6972, 0.7428], ["Al", 0.4566, 0.0323, 0.8879], ["O", 0.5316, 0.3824, 0.6774], ["Al", 0.3675, 0.3731, 0.9435], ["Al", 0.1776, 0.6987, 0.8809], ["Si", 0.8926, 0.7081, 0.6636], ["O", 0.8235, 0.8464, 0.8211], ["O", 0.029, 0.5122, 0.9648]]}, "definitions": "The barrier for holes is the channel's valence edge less the insulator's, and that for electrons is the insulator's conduction edge less the channel's. By our own rule, the glass's valence edge passes over one filled level for every 20 anions, which in oxides usually puts it 0.2 to 0.7 eV under the highest, and with nitrogen can put it further. Its conduction edge passes over up to as many empty levels that are spread over fewer than ten atoms.", "run_times": ["r²SCAN and HSE06 on the channel's crystal (8 atoms): 8 s on 16 vCPUs (Intel Xeon).", "melt, quench and vibrations of the glass with PET-MAD, 6 runs (117 atoms): 1,820 to 1,961 s each on 4 vCPUs (AMD EPYC).", "r²SCAN relaxation of the glass in the DFT code, 6 runs (117 atoms): 81 to 266 s each on 16 vCPUs (AMD EPYC).", "levels of the glass in the DFT code, once with HSE06 and twice with dielectric-dependent PBE0, 6 runs (117 atoms): 115 to 319 s each on 16 vCPUs (AMD EPYC).", "melt and quench of the insulator on the channel with PET-MAD, 10 runs (297 atoms): 975 to 6,351 s each on 16 vCPUs (AMD EPYC, Intel Xeon).", "r²SCAN relaxation of the stack in the DFT code, 10 runs (393 atoms): 176 to 672 s each on 16 vCPUs (AMD EPYC, Intel Xeon)."]}